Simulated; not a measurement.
{"material": "amorphous Ti₀.₈Zr₀.₂O₂ on Si₃Ge", "family": "amorphous insulators on silicon, germanium and other cubic channels", "design": {"channel": "Si3Ge", "host": "Ti", "guest": "Zr", "share": 0.2, "nitrogen": 0}, "what": "one cell of amorphous Ti₀.₈Zr₀.₂O₂", "formula": "Ti28Zr7O70", "method": "Quenched from the melt with the learned potential PET-MAD, which also gave the vibrations, and relaxed with its cell in r²SCAN (our DFT code). The gap with vibrations is from one snapshot, so its difference from the gap at rest is noisy. A gap is at Γ. It passes over one filled level for every 20 anions, and up to as many empty ones that are spread over fewer than ten atoms. Our DFT code is version 0.2.0, and VASP is version 6.6.1, in our patched build r10. PET-MAD gives forces in two ways, as the gradient of its energy and by a quicker direct prediction, which needn't agree with it. This cell was quenched with the gradient, and the glasses in the method's own check against measurements with the direct forces. The optical permittivity is from r²SCAN in VASP.", "check_against_measurements": {"summary": "This method failed its check, against internal photoemission from one group on 12 channels and photoemission from seven groups on silicon. Between channels, a change in the insulator's conduction edge over the channel's valence edge was 0.68 eV off (root mean square), where 0.5 was allowed and predicting no change gives 0.70. A change of insulator was 0.69 eV off for electrons, against 0.64, and 0.87 for holes, against 0.92. Without silica, both were about twice as far off as predicting no change. Against internal photoemission, the conduction edges of insulators other than silica lay 0.5 eV too low on silicon, on average, and 0.5 eV too high on germanium. Barriers for holes were 0.7 eV too high on average, and Al₂O₃'s and HfO₂'s on silicon 0.9 to 2.3 eV too high. Nine of the alloy channels weren't compared, SiGe among them. The channel's gap, which the barrier for electrons subtracts, is unchecked, as are the density, the permittivity and the bonds.", "properties": {}}, "caveats": ["By our own rule, a cell is partly crystallised if its cations' strongest Bragg peak is over half a perfect crystal's. Glassy ones have 0.15 to 0.4 of it, and some lie between.", "The hybrid's gaps of these glasses can miss those of real films by about 2 eV either way. Silica's is 9.9 eV against a measured 8.9 (Afanas'ev and Stesmans, 2000)."], "quench_ps": 14.1, "partly_crystallised": false, "density_g_cm3": 3.595, "optical_permittivity_zz": 4.49, "gap_ev": {"r2scan": 3.508, "hse06": 4.703, "dielectric_dependent_pbe0": 5.207, "dielectric_dependent_pbe0_with_vibrations": 5.032}, "cations": {"Ti": {"anions_around": 5.214, "median_bond_angstrom": 1.896}, "Zr": {"anions_around": 6.143, "median_bond_angstrom": 2.129}}, "largest_force_left_ev_angstrom": 0.045, "structure_from_learned_potential": {"lattice_angstrom": [[11.288, 0.0, 0.0], [0.0, 11.288, 0.0], [0.0, 0.0, 11.288]], "sites_fractional": [["O", 0.466, 0.0058, 0.5293], ["O", 0.2966, 0.1408, 0.2373], ["O", 0.2728, 0.9353, 0.8799], ["O", 0.8078, 0.2395, 0.4201], ["O", 0.5053, 0.8156, 0.3926], ["O", 0.7542, 0.809, 0.3624], ["O", 0.4445, 0.3772, 0.1331], ["Zr", 0.1501, 0.2535, 0.6321], ["Ti", 0.2167, 0.1119, 0.3742], ["O", 0.7406, 0.0399, 0.9906], ["Ti", 0.0126, 0.0166, 0.663], ["O", 0.6699, 0.7787, 0.9024], ["O", 0.1567, 0.0847, 0.7244], ["Zr", 0.1608, 0.5021, 0.8119], ["Zr", 0.7425, 0.117, 0.7991], ["O", 0.1913, 0.6698, 0.8907], ["Ti", 0.421, 0.0639, 0.1332], ["O", 0.0273, 0.3983, 0.7238], ["O", 0.067, 0.615, 0.687], ["O", 0.0572, 0.4458, 0.9496], ["Ti", 0.8496, 0.141, 0.0741], ["Ti", 0.0477, 0.4083, 0.1175], ["Ti", 0.1559, 0.1494, 0.0938], ["O", 0.392, 0.9122, 0.2087], ["O", 0.1405, 0.9891, 0.1577], ["O", 0.2506, 0.7833, 0.0695], ["Ti", 0.5141, 0.4926, 0.2273], ["O", 0.5183, 0.2407, 0.4471], ["O", 0.4318, 0.3281, 0.6299], ["O", 0.8883, 0.4496, 0.5326], ["Ti", 0.7369, 0.7236, 0.231], ["O", 0.6894, 0.8821, 0.5967], ["O", 0.2645, 0.1791, 0.5115], ["O", 0.7826, 0.2246, 0.1917], ["Zr", 0.6387, 0.205, 0.3234], ["O", 0.277, 0.7263, 0.3142], ["Ti", 0.4594, 0.6293, 0.6948], ["O", 0.0018, 0.1629, 0.5922], ["O", 0.0812, 0.8521, 0.753], ["Ti", 0.9305, 0.2369, 0.299], ["O", 0.1907, 0.322, 0.1036], ["O", 0.0665, 0.7878, 0.2443], ["O", 0.6038, 0.8151, 0.141], ["Zr", 0.6437, 0.5977, 0.894], ["Ti", 0.7896, 0.3302, 0.5618], ["Ti", 0.4812, 0.7561, 0.228], ["Ti", 0.2314, 0.8638, 0.2096], ["O", 0.2428, 0.7726, 0.581], ["O", 0.4498, 0.6806, 0.9033], ["O", 0.9991, 0.2196, 0.1262], ["Zr", 0.3672, 0.8661, 0.4947], ["O", 0.529, 0.4953, 0.7942], ["Ti", 0.4778, 0.1525, 0.6058], ["Ti", 0.3325, 0.6455, 0.9953], ["O", 0.6561, 0.4106, 0.5353], ["O", 0.872, 0.0221, 0.7439], ["O", 0.4172, 0.625, 0.143], ["O", 0.9556, 0.3864, 0.2717], ["O", 0.0223, 0.8654, 0.9852], ["O", 0.6246, 0.1559, 0.6613], ["O", 0.1124, 0.5394, 0.1953], ["O", 0.4579, 0.8008, 0.6657], ["Ti", 0.6317, 0.9182, 0.9829], ["Ti", 0.0912, 0.7669, 0.6076], ["O", 0.1443, 0.4015, 0.5237], ["O", 0.1222, 0.1243, 0.9468], ["O", 0.8386, 0.7899, 0.1223], ["O", 0.2427, 0.9516, 0.3923], ["O", 0.6592, 0.5307, 0.0702], ["O", 0.6197, 0.9744, 0.8168], ["Ti", 0.4028, 0.389, 0.7793], ["Zr", 0.8975, 0.3834, 0.8614], ["O", 0.2375, 0.3261, 0.7825], ["O", 0.0646, 0.6398, 0.4603], ["O", 0.8804, 0.4151, 0.0563], ["O", 0.325, 0.1524, 0.0168], ["O", 0.389, 0.119, 0.7413], ["O", 0.5438, 0.1388, 0.1881], ["Ti", 0.1511, 0.8288, 0.8988], ["O", 0.0657, 0.1639, 0.3492], ["O", 0.3199, 0.5373, 0.728], ["Ti", 0.97, 0.8777, 0.134], ["O", 0.5891, 0.6406, 0.2805], ["Ti", 0.3472, 0.333, 0.0249], ["O", 0.4518, 0.3017, 0.9022], ["O", 0.6276, 0.6698, 0.7189], ["O", 0.9006, 0.0185, 0.1666], ["O", 0.4348, 0.4566, 0.3564], ["O", 0.6472, 0.3936, 0.2657], ["Ti", 0.6471, 0.9005, 0.4425], ["Ti", 0.0342, 0.5038, 0.5638], ["Ti", 0.5006, 0.411, 0.5006], ["Ti", 0.2699, 0.0885, 0.8478], ["O", 0.3053, 0.4813, 0.9548], ["Ti", 0.1298, 0.6534, 0.3086], ["O", 0.6724, 0.0399, 0.3792], ["O", 0.017, 0.9009, 0.5481], ["O", 0.472, 0.567, 0.5538], ["O", 0.8061, 0.2871, 0.719], ["O", 0.4898, 0.9793, 0.0109], ["Ti", 0.6105, 0.8328, 0.7254], ["O", 0.8439, 0.2201, 0.9242], ["Ti", 0.7701, 0.4584, 0.1672], ["O", 0.7912, 0.5164, 0.8481], ["O", 0.8218, 0.5855, 0.2453]]}, "structure_after_r2scan": {"lattice_angstrom": [[11.415, 0.105, -0.113], [0.105, 11.171, 0.086], [-0.113, 0.086, 11.228]], "sites_fractional": [["O", 0.4524, 0.0086, 0.5326], ["O", 0.2993, 0.1375, 0.2378], ["O", 0.2701, 0.9378, 0.8807], ["O", 0.8089, 0.2368, 0.4189], ["O", 0.5158, 0.817, 0.3933], ["O", 0.7699, 0.7975, 0.3639], ["O", 0.4417, 0.378, 0.1377], ["Zr", 0.1494, 0.2578, 0.6294], ["Ti", 0.2221, 0.1099, 0.375], ["O", 0.7387, 0.0435, 0.9893], ["Ti", 0.0127, 0.0222, 0.6598], ["O", 0.6639, 0.773, 0.9053], ["O", 0.1562, 0.0881, 0.7223], ["Zr", 0.1592, 0.506, 0.8148], ["Zr", 0.7441, 0.1183, 0.7953], ["O", 0.1911, 0.6758, 0.8879], ["Ti", 0.4216, 0.062, 0.1345], ["O", 0.0275, 0.4028, 0.7215], ["O", 0.0675, 0.6213, 0.6878], ["O", 0.0549, 0.4481, 0.9488], ["Ti", 0.8459, 0.1427, 0.0731], ["Ti", 0.045, 0.4079, 0.119], ["Ti", 0.1534, 0.1484, 0.0931], ["O", 0.3927, 0.9066, 0.207], ["O", 0.1393, 0.9884, 0.157], ["O", 0.2459, 0.7845, 0.0693], ["Ti", 0.518, 0.4941, 0.2247], ["O", 0.5178, 0.2412, 0.4458], ["O", 0.4283, 0.3311, 0.6249], ["O", 0.8863, 0.4571, 0.5264], ["Ti", 0.7473, 0.7156, 0.2299], ["O", 0.692, 0.872, 0.5992], ["O", 0.2642, 0.1826, 0.5118], ["O", 0.7805, 0.2321, 0.1887], ["Zr", 0.6391, 0.2015, 0.3275], ["O", 0.2715, 0.7195, 0.3178], ["Ti", 0.4542, 0.6275, 0.699], ["O", 0.0012, 0.173, 0.5893], ["O", 0.0799, 0.859, 0.75], ["Ti", 0.9327, 0.2279, 0.2999], ["O", 0.1872, 0.3204, 0.1076], ["O", 0.0682, 0.7889, 0.244], ["O", 0.6172, 0.8188, 0.1435], ["Zr", 0.6402, 0.5905, 0.8953], ["Ti", 0.7938, 0.3344, 0.5563], ["Ti", 0.4965, 0.7605, 0.2258], ["Ti", 0.2315, 0.8603, 0.2126], ["O", 0.2438, 0.7759, 0.5818], ["O", 0.4451, 0.6781, 0.8984], ["O", 0.9968, 0.2153, 0.1247], ["Zr", 0.3736, 0.861, 0.4957], ["O", 0.5257, 0.4885, 0.796], ["Ti", 0.4722, 0.1547, 0.6058], ["Ti", 0.3314, 0.6494, 0.9951], ["O", 0.6566, 0.4122, 0.5328], ["O", 0.8721, 0.0247, 0.7363], ["O", 0.4256, 0.6347, 0.1412], ["O", 0.9588, 0.3778, 0.2737], ["O", 0.0182, 0.8744, 0.9828], ["O", 0.6177, 0.1568, 0.6646], ["O", 0.1067, 0.5387, 0.197], ["O", 0.4583, 0.8014, 0.6672], ["Ti", 0.6318, 0.9206, 0.9786], ["Ti", 0.0934, 0.7731, 0.604], ["O", 0.1405, 0.4092, 0.5211], ["O", 0.1221, 0.1308, 0.9429], ["O", 0.8467, 0.7832, 0.1217], ["O", 0.2475, 0.9471, 0.3895], ["O", 0.6562, 0.5194, 0.0719], ["O", 0.6235, 0.9725, 0.8144], ["Ti", 0.3998, 0.3831, 0.7773], ["Zr", 0.8996, 0.3835, 0.8593], ["O", 0.2361, 0.3269, 0.7852], ["O", 0.0612, 0.6484, 0.4622], ["O", 0.8808, 0.4133, 0.0546], ["O", 0.3224, 0.1514, 0.0188], ["O", 0.3853, 0.1285, 0.7439], ["O", 0.544, 0.1349, 0.1917], ["Ti", 0.1478, 0.8354, 0.8993], ["O", 0.07, 0.1568, 0.3484], ["O", 0.3176, 0.5349, 0.7313], ["Ti", 0.9702, 0.8791, 0.1332], ["O", 0.5995, 0.6384, 0.2804], ["Ti", 0.3427, 0.3345, 0.0302], ["O", 0.4456, 0.3023, 0.91], ["O", 0.6226, 0.6632, 0.7206], ["O", 0.8969, 0.019, 0.1719], ["O", 0.4374, 0.4654, 0.3543], ["O", 0.6451, 0.3899, 0.2704], ["Ti", 0.6618, 0.8871, 0.4406], ["Ti", 0.0301, 0.5097, 0.5652], ["Ti", 0.5018, 0.4145, 0.4985], ["Ti", 0.2682, 0.0938, 0.8486], ["O", 0.2976, 0.486, 0.9645], ["Ti", 0.1276, 0.6512, 0.3123], ["O", 0.6762, 0.0337, 0.3856], ["O", 0.0203, 0.911, 0.5418], ["O", 0.4656, 0.5693, 0.5556], ["O", 0.807, 0.2879, 0.7139], ["O", 0.4912, 0.9791, 0.0101], ["Ti", 0.6099, 0.828, 0.7269], ["O", 0.8474, 0.2185, 0.9209], ["Ti", 0.7697, 0.443, 0.1679], ["O", 0.7884, 0.5145, 0.848], ["O", 0.8233, 0.5712, 0.2435]]}, "run_times": ["r²SCAN and HSE06 on the channel's crystal in our DFT code (8 atoms): 120 s on 16 vCPUs (Intel Xeon).", "melt and quench of the insulator on the channel with PET-MAD, 10 runs (224 atoms): 690 to 1,051 s each on 16 vCPUs (AMD EPYC, Intel Xeon).", "r²SCAN relaxation of the stack in our DFT code, 10 runs (224 atoms): 220 to 467 s each on 16 vCPUs (AMD EPYC, Intel Xeon).", "melt, quench and vibrations of the glass with PET-MAD, on its energy's gradient, 6 runs (105 atoms): 2,030 to 4,147 s each on 4 vCPUs (AMD EPYC, Intel Xeon).", "r²SCAN relaxation of the glass in our DFT code, 6 runs (105 atoms): 152 to 513 s each on 16 vCPUs (AMD EPYC, Intel Xeon).", "levels of the glass in our DFT code, once with HSE06 and twice with dielectric-dependent PBE0, 6 runs (105 atoms): 256 to 334 s each on 16 vCPUs (AMD EPYC)."]}